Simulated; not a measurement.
{"formula": "C16H18Cu3N2O18P4", "space_group": "P-1", "property": "one free layer's structure and bands, and the energy to peel it off the crystal", "method": {"name": "r²SCAN+rVV10, with HSE06 for the gap that is marked so", "program": "dft", "known_error": "Layers with moments or a Hubbard U are all but untested against measurement, and in our tests of r²SCAN+rVV10 on others its exfoliation energies lay within the wide scatter of measurements for three crystals and 35% under the one measurement for a fourth, the gaps of 11 monolayers were on average a fifth narrower than tunnelling spectra give on a substrate (which itself narrows them), and the ionisation energies of three dichalcogenides were within 0.15 eV of the usual values on a substrate, so that with the narrow gaps their affinities came out 0.4 to 0.6 eV too large, while wide-gap BN's ionisation energy was 1.5 eV too small. Those tests were all without HSE06."}, "notes": ["The layers touch through hydrogen atoms and may be held by hydrogen bonds, which hold none of the crystals in our tests.", "The gap is called direct or indirect in the zone of the layer's magnetic cell.", "Here k is in the reciprocal vectors of the layer's cell.", "The layer's values leave out spin–orbit coupling.", "The free layer keeps the order of spins that it has within the crystal, and no other was tried.", "The shortest contact between the crystal's layers is H–O.", "The layer was relaxed with about 14 Å of vacuum between its images, keeping its symmetry, and wasn't tested for distortions or unstable vibrations. Its cell is converged to about 0.3% by its stress, with any steps made between relaxations in fixed cells.", "The space group and the ground state are the bulk crystal's, as are the sizes of the errors in the later notes, though their warnings about the method hold for the layer too.", "The remaining notes are on the crystal's structure and ground state.", "r²SCAN binds monovalent Cu in oxides too weakly against divalent Cu and the metal, by about 0.1 eV for each Cu atom in our test against measurement. So it makes Cu₂O unstable against CuO and Cu, though the real one is stable.", "Without a U, the gap in r²SCAN+rVV10 of a compound with moments on an open d shell can be several times too narrow.", "r²SCAN+rVV10 can choose the wrong magnetic order, or give one to a crystal that really has none."], "caution": "Some of these results are doubtful; see the notes after them.", "values": {"exfoliation_energy_meV_per_Å2": 27.0, "exfoliation_energy_meV_per_atom": 37, "layer_band_gap_eV": 1.62, "layer_gap_is_direct": true, "layer_valence_top_at": "k = (0.5, −0.5)", "layer_conduction_bottom_at": "k = (0.5, −0.5)", "layer_band_gap_hse06_eV": 4.05, "layer_ionisation_energy_eV": 5.49, "layer_electron_affinity_eV": 3.87, "layer_magnetic_order": "antiferromagnetic", "layer_thickness_between_outermost_nuclei_Å": 8.82, "layer_strain_when_freed_percent": {"least": -4.1, "greatest": 1.6}, "layer_spacing_in_the_crystal_Å": 7.01, "shortest_contact_between_layers_Å": 1.54}, "structure": {"free_layer": {"layer_group_in_its_standard_setting": "p-1", "cell": {"a": 10.228, "b": 16.162, "gamma": 95.05}, "columns": ["element", "x", "y", "height_Å", "moment_within_its_sphere_μB"], "atoms": [["N", 0.0719, 0.4935, -1.637, 0.0], ["N", 0.5719, 0.9935, -1.637, 0.0], ["N", 0.4281, 0.0065, 1.637, 0.0], ["N", 0.9281, 0.5065, 1.637, 0.0], ["H", 0.0091, 0.1694, -4.408, 0.0], ["H", 0.5091, 0.6694, -4.408, 0.0], ["H", 0.248, 0.0868, -3.92, 0.0], ["H", 0.748, 0.5868, -3.92, 0.0], ["H", 0.4746, 0.1782, -3.636, 0.0], ["H", 0.9746, 0.6782, -3.636, 0.0], ["H", 0.2117, 0.6627, -3.111, 0.0], ["H", 0.7117, 0.1627, -3.111, 0.0], ["H", 0.2069, 0.014, -2.638, 0.0], ["H", 0.7069, 0.514, -2.638, 0.0], ["H", 0.287, 0.2587, -1.855, 0.0], ["H", 0.787, 0.7587, -1.855, 0.0], ["H", 0.2668, 0.5383, -1.79, 0.0], ["H", 0.7668, 0.0384, -1.79, 0.0], ["H", 0.3767, 0.9511, -1.474, 0.0], ["H", 0.8768, 0.4511, -1.474, 0.0], ["H", 0.0968, 0.4425, -1.086, 0.0], ["H", 0.5968, 0.9425, -1.086, 0.0], ["H", 0.4032, 0.0575, 1.086, 0.0], ["H", 0.9032, 0.5575, 1.086, 0.0], ["H", 0.1232, 0.5489, 1.474, 0.0], ["H", 0.6232, 0.0489, 1.474, 0.0], ["H", 0.2332, 0.9617, 1.79, 0.0], ["H", 0.7332, 0.4617, 1.79, 0.0], ["H", 0.213, 0.2413, 1.855, 0.0], ["H", 0.713, 0.7413, 1.855, 0.0], ["H", 0.2931, 0.486, 2.638, 0.0], ["H", 0.7931, 0.986, 2.638, 0.0], ["H", 0.2883, 0.8373, 3.111, 0.0], ["H", 0.7883, 0.3373, 3.111, 0.0], ["H", 0.0254, 0.3218, 3.636, 0.0], ["H", 0.5254, 0.8218, 3.636, 0.0], ["H", 0.252, 0.4132, 3.92, 0.0], ["H", 0.752, 0.9132, 3.92, 0.0], ["H", 0.4909, 0.3306, 4.408, 0.0], ["H", 0.9909, 0.8306, 4.408, 0.0], ["Cu", 0.0035, 0.2601, -0.031, 0.7], ["Cu", 0.5035, 0.7601, -0.031, -0.7], ["Cu", 0.0, 0.0, 0.0, 0.71], ["Cu", 0.5, 0.5, 0.0, -0.71], ["Cu", 0.4965, 0.2399, 0.031, -0.7], ["Cu", 0.9965, 0.7399, 0.031, 0.7], ["C", 0.0031, 0.6256, -3.069, 0.0], ["C", 0.5031, 0.1256, -3.069, 0.0], ["C", 0.263, 0.0729, -2.865, 0.0], ["C", 0.763, 0.5729, -2.865, 0.0], ["C", 0.1341, 0.6172, -2.787, 0.0], ["C", 0.6341, 0.1172, -2.787, 0.0], ["C", 0.4055, 0.0663, -2.611, 0.0], ["C", 0.9055, 0.5663, -2.611, 0.0], ["C", 0.2052, 0.1435, -2.073, 0.0], ["C", 0.7053, 0.6435, -2.073, 0.0], ["C", 0.1673, 0.5495, -2.059, 0.0], ["C", 0.6673, 0.0495, -2.059, 0.0], ["C", 0.4443, 0.0, -1.883, 0.0], ["C", 0.9443, 0.5, -1.883, 0.0], ["C", 0.2516, 0.794, -0.285, 0.0], ["C", 0.7516, 0.294, -0.285, 0.0], ["C", 0.2484, 0.706, 0.285, 0.0], ["C", 0.7484, 0.206, 0.285, 0.0], ["C", 0.0557, 0.5, 1.883, 0.0], ["C", 0.5557, 0.0, 1.883, 0.0], ["C", 0.3327, 0.9505, 2.059, 0.0], ["C", 0.8327, 0.4505, 2.059, 0.0], ["C", 0.2948, 0.3565, 2.073, 0.0], ["C", 0.7947, 0.8565, 2.073, 0.0], ["C", 0.0945, 0.4337, 2.611, 0.0], ["C", 0.5945, 0.9337, 2.611, 0.0], ["C", 0.3659, 0.8828, 2.787, 0.0], ["C", 0.8659, 0.3828, 2.787, 0.0], ["C", 0.237, 0.4271, 2.865, 0.0], ["C", 0.737, 0.9271, 2.865, 0.0], ["C", 0.4969, 0.8744, 3.069, 0.0], ["C", 0.9969, 0.3744, 3.069, 0.0], ["P", 0.026, 0.1324, -2.374, 0.0], ["P", 0.526, 0.6324, -2.374, 0.0], ["P", 0.2247, 0.1297, -0.248, 0.0], ["P", 0.7247, 0.6297, -0.248, 0.0], ["P", 0.2753, 0.3703, 0.248, 0.0], ["P", 0.7753, 0.8703, 0.248, 0.0], ["P", 0.4741, 0.3676, 2.374, 0.0], ["P", 0.974, 0.8676, 2.374, 0.0], ["O", 0.0094, 0.1168, -3.955, 0.0], ["O", 0.5094, 0.6168, -3.955, 0.0], ["O", 0.2616, 0.2201, -2.585, 0.0], ["O", 0.7616, 0.7201, -2.585, 0.0], ["O", 0.4668, 0.7109, -2.023, 0.0], ["O", 0.9668, 0.2109, -2.023, 0.0], ["O", 0.473, 0.5513, -1.734, -0.05], ["O", 0.973, 0.0513, -1.734, 0.05], ["O", 0.1445, 0.8196, -0.626, 0.04], ["O", 0.6445, 0.3196, -0.626, -0.04], ["O", 0.3602, 0.3107, -0.473, -0.04], ["O", 0.8602, 0.8107, -0.473, 0.04], ["O", 0.3629, 0.8338, -0.36, -0.05], ["O", 0.8629, 0.3338, -0.36, 0.05], ["O", 0.1304, 0.3563, -0.156, 0.04], ["O", 0.6304, 0.8563, -0.156, -0.04], ["O", 0.3188, 0.4614, -0.02, -0.05], ["O", 0.8188, 0.9614, -0.02, 0.05], ["O", 0.1812, 0.0386, 0.02, 0.05], ["O", 0.6812, 0.5386, 0.02, -0.05], ["O", 0.3696, 0.1437, 0.156, -0.04], ["O", 0.8696, 0.6437, 0.156, 0.04], ["O", 0.1371, 0.6662, 0.36, 0.05], ["O", 0.6371, 0.1662, 0.36, -0.05], ["O", 0.1398, 0.1893, 0.473, 0.04], ["O", 0.6398, 0.6893, 0.473, -0.04], ["O", 0.3555, 0.6804, 0.626, -0.04], ["O", 0.8555, 0.1804, 0.626, 0.04], ["O", 0.027, 0.9487, 1.734, 0.05], ["O", 0.527, 0.4487, 1.734, -0.05], ["O", 0.0332, 0.7891, 2.023, 0.0], ["O", 0.5332, 0.289, 2.023, 0.0], ["O", 0.2384, 0.2799, 2.585, 0.0], ["O", 0.7384, 0.7799, 2.585, 0.0], ["O", 0.4906, 0.3832, 3.955, 0.0], ["O", 0.9906, 0.8832, 3.955, 0.0]], "relaxed_in": "r²SCAN+rVV10"}, "bulk_crystal": {"cell": {"a": 8.381, "b": 8.936, "c": 9.492, "alpha": 110.01, "beta": 101.42, "gamma": 108.92}, "sites": [["N", "2i", 0.3122, 0.542, 0.9875], ["H", "2i", 0.1334, 0.5157, 0.6103], ["H", "2i", 0.123, 0.3937, 0.0537], ["H", "2i", 0.1776, 0.6586, 0.2982], ["H", "2i", 0.2818, 0.4314, 0.8842], ["H", "2i", 0.1589, 0.9006, 0.4754], ["H", "2i", 0.3571, 0.9895, 0.9353], ["H", "2i", 0.4058, 0.9527, 0.3519], ["H", "2i", 0.4294, 0.878, 0.7859], ["H", "2i", 0.4963, 0.3074, 0.0739], ["Cu", "1a", 0, 0, 0], ["Cu", "2i", 0.2717, 0.25, 0.5262], ["C", "2i", 0.1998, 0.9131, 0.693], ["C", "2i", 0.2189, 0.5252, 0.085], ["C", "2i", 0.2517, 0.6723, 0.2187], ["C", "2i", 0.3817, 0.9804, 0.8247], ["C", "2i", 0.3804, 0.8349, 0.2492], ["C", "2i", 0.4383, 0.6962, 0.014], ["C", "2i", 0.4792, 0.4383, 0.4128], ["C", "2i", 0.4775, 0.8481, 0.1467], ["P", "2i", 0.0443, 0.7202, 0.7046], ["P", "2i", 0.1035, 0.0756, 0.7327], ["O", "2i", 0.0106, 0.7887, 0.8602], ["O", "2i", 0.0925, 0.0127, 0.38], ["O", "2i", 0.118, 0.3831, 0.4478], ["O", "2i", 0.1227, 0.1396, 0.9086], ["O", "2i", 0.1467, 0.6039, 0.7183], ["O", "2i", 0.2157, 0.234, 0.7103], ["O", "2i", 0.2249, 0.8627, 0.5433], ["O", "2i", 0.387, 0.2771, 0.3661], ["O", "2i", 0.4584, 0.4906, 0.67]], "relaxed_in": "r²SCAN+rVV10", "starting_structure": "a measured one from the Crystallography Open Database"}}, "ground_state": {"method": "r²SCAN+rVV10", "program": "dft", "energy_above_hull_meV_per_atom": 209, "magnetic_order": "antiferromagnetic"}, "notes_on_the_results": {"notes": ["The layer changes its shape when it's freed, with atoms moving by up to 0.5 Å.", "Where the edges lie is less sure than the gap, since other valleys may come close.", "In HSE06, by the DFT code, at the same positions and without spin–orbit coupling, the layer's gap is 4.05 eV. The crystal's gap in HSE06 is 4.00 eV.", "The cell given is the layer's magnetic one, with 2 times the area of its chemical cell."]}, "run_times": {"this_property": ["r²SCAN+rVV10 single point, 16 runs (122 atoms, spin-polarised): from 36 s (24 k-points) to 65 s (6 k-points, cell with vacuum) on 16 vCPUs (AMD EPYC), summing to 14 min.", "r²SCAN+rVV10 relaxation in a fixed cell, 10 runs (122 atoms, spin-polarised): from 2.0 min (6 k-points, cell with vacuum, 9 steps) to 6.6 min (6 k-points, cell with vacuum, 21 steps) on 16 vCPUs (AMD EPYC), summing to 35 min.", "r²SCAN+rVV10 single point with band energies, 2 runs (122 atoms, 6 k-points, spin-polarised, cell with vacuum): 1.9 min (bands at 16 k-points) and 2.6 min (bands at 22 k-points) on 16 vCPUs (AMD EPYC).", "HSE06 single point with band energies, 2 runs (122 atoms, bands at 2 k-points, spin-polarised): 78 s (4 k-points) and 2.1 min (2 k-points, cell with vacuum) on 32 vCPUs (AMD EPYC).", "Together these used 16 vCPU-hours."]}}